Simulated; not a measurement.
{"subject": "A step of wet etching: the Si–N bond of Si(NH₂)(OH)₂–NH₂, attacked in water by HF with H₃O⁺, with 3 further water molecules", "context": "The cluster is a free molecule that stands for one site of silicon nitride, with no lattice to hold it. The etchant is met in acidified HF. Clusters and etchants are crossed systematically, so this needn't be a workable etch, and one step's rate isn't a film's etch rate.", "cluster_smiles": "N[Si:1](O)(O)[NH2:2]", "etchant_smiles": "[FH:3].[OH3+]", "numbered_atoms": "1 is the centre, 2 leaves it, and 3 or an atom like it attacks. Protons on N, O, S and halogens are free to move, so the names are of the starting forms.", "total_charge": 1, "method": {"search": "A learned potential (OrbMol-v2), with a correction for the solvent that we fitted to DFT, searched at random for the complexes, intermediates and saddles, with protons passing directly or by way of the other molecules. It kept only paths on which the named etchant breaks the named bond, though a water may bind the centre too, and which leave the cluster's other bonds whole. So an attack by another of the molecules, on another bond or on a capping group may be faster. Most of that search ran on a quicker network that we taught to copy the potential, which then refined the lowest. All structures are closed shells, so no path by way of radicals, or of the solid's own electrons and holes, was searched.", "structures_and_vibrations": "B3LYP-D4 in PySCF, in a C-PCM continuum of water with SMD's radii (but at least 2 Å for metals), then converged the lowest candidates, followed each saddle downhill to both its ends by relaxations in short steps, and gave the vibrations, by differences of its forces. Its basis is def2-SVP on H to F, and def2-TZVP on heavier atoms without the main groups' f functions, with diffuse functions on N, chalcogens and halogens. Every structure, vibration and energy here is from DFT or beyond. ", "energies": "Final energies are single points by PySCF, in the def2-TZVPD basis with density fitting, in SMD's continuum of water at 25 °C, with SMD18's radii for Br and I and at least 2 Å for each metal. Elements past Kr have def2's scalar-relativistic core potentials, and there is no other relativity, no spin–orbit coupling and no counterpoise correction. The second continuum is C-PCM, with 1.2 times the van der Waals radii (1.32 Å for H, and at least 2.4 Å for metals) and no surface tensions. The values in a vacuum are on the same structures. There most ions with two or more negative charges don't bind their last electrons, which only the basis holds in. CCSD(T) is a composite estimate of its basis limit in a vacuum, with ωB97M-V's solvation energy added: Hartree–Fock in quadruple zeta, MP2's correlation extrapolated from triple and quadruple zeta (both by PySCF), and Psi4's DLPNO-CCSD(T) less its local MP2 in triple zeta, with its normal cut-offs, but for a tight one on pairs and looser ones on triples. The bases are jun-cc-pV(n+d)Z for H, B to F and Al to Cl, cc-pwCVnZ for the d block, and aug-cc-pwCVnZ less its highest diffuse shell for the heavier p block, with core potentials from Cu on. The d block's outer cores and the heavier p block's d shells are correlated, and other cores are frozen. On 14 small reactions of ours, the local approximation was 0.014 eV (0.6% of their mean size) from canonical CCSD(T) on average, and at most 0.04 eV (3%), and bound every complex a little too weakly.", "charges_and_bond_orders": "Charges, Wiberg's bond orders (both in intrinsic atomic orbitals) and frontier levels are ωB97M-V's in SMD. Atoms are numbered by their lines in that point's own structure, and angles are in degrees.", "free_energies": "A free energy adds to each method's energy the zero-point and thermal terms of a rigid rotor and harmonic oscillator, with Grimme's free-rotor entropy for soft modes, at 1 mol/L. Each state is the lowest arrangement that was found for it, with no symmetry number or entropy of conformers, so values are for one bond. Changes of conformer and of hydrogen bonds, the moves of protons away from an intermediate's centre or within the reactants' and products' complexes, and a metal's uptake of water are all taken to be fast.", "barriers_and_rates": "The barrier is the largest rise in free energy along the path, from the separate reactants, their complex, or any intermediate that is reached before that rise's top. B3LYP-D4, with estimated thermal terms, judges which minima off the path are so reached. But where such a minimum seemed deep enough to raise the barrier, and its way in lay within about 30 kJ/mol of that top, ωB97M-V at 25 °C settles it for all methods. Every method's barrier is along the path that is lowest by ωB97M-V, which needn't be its own lowest. Rates are Eyring's, with no tunnelling or recrossing. The continuum is that of pure water at 25 °C at every temperature, which is a rough stand-in for a hot or concentrated bath, and its own entropy is counted in the energy. Bringing molecules together costs a gas's entropy here, so a barrier from the separate reactants probably grows too fast with temperature, by roughly 15 kJ/mol in 100 K, and these rates give no reliable activation energy."}, "known_errors": "These calculations missed their check against measurements, in every method. On 31 measured rates of molecules in water, ωB97M-V's barriers are 13 kJ/mol (17%) off on average, which is over a hundredfold in rate. It orders 49 of 53 clearly different pairs of molecules' rates rightly, but its differences are about as far off as the measured ones are large. Against 19 etch rates of Si, Ge and their compounds, each taken as one site's barrier, it's 27 kJ/mol (30%) off, and orders only 16 of 21 clear pairs rightly, so it doesn't predict selectivities. Its 22 activation energies are 30 kJ/mol (51%) too low on average. No molecule tested an oxidation, fluoride's attack on Si, or any bond of Si or Ge but Si–O, and nothing tested HfO₂, ZrO₂, a low-k film or any III–V compound but AlN. For Si–N bonds, ωB97M-V's barriers are 38 kJ/mol (40%) too low on average against six etch rates of silicon nitride, and they wrongly make it faster than silica in dilute HF. In our own tests, three new searches in place of the one, with an earlier and less thorough way of following them up, moved 102 barriers by 4 kJ/mol (6%) on average, 13 of them by over 10, and by at most 26. Converging and vibrating the structures again in a triple-zeta basis on every atom moved 21 smaller cases' barriers by 1.2 kJ/mol (1.4%) on average, and by at most 4. The forces leave out the grid's response. Adding it, on a finer grid, moved 34 structures' free energies by 0.3 kJ/mol on average (0.4% of a typical barrier), and by at most 3.", "separate_reactants": {"about": "The zero of every level is the cluster alone at 1 mol/L, and the etchant together with its waters at 1 mol/L, each in the continuum. That leaves out the coming together of HF and H₃O⁺ from a dilute bath, whose free energy is +21 kJ/mol by ωB97M-V at 1 mol/L, from three waters round each.", "cluster": {"centre": "Si2", "centre's_charge": 1.85, "centre's_neighbours": [{"atoms": "Si2–N3", "group": "NH₂, which leaves", "length_ang": 1.702, "bond_order": 0.83, "charge": -1.07, "hydrogen_bonds_accepted": 0}, {"atoms": "Si2–N1", "group": "NH₂", "length_ang": 1.699, "bond_order": 0.83, "charge": -1.06, "hydrogen_bonds_accepted": 0, "angle_from_the_leaving_atom": 107}, {"atoms": "Si2–O4", "group": "OH", "length_ang": 1.661, "bond_order": 0.71, "charge": -0.93, "hydrogen_bonds_accepted": 0, "angle_from_the_leaving_atom": 106}, {"atoms": "Si2–O5", "group": "OH", "length_ang": 1.656, "bond_order": 0.71, "charge": -0.93, "hydrogen_bonds_accepted": 0, "angle_from_the_leaving_atom": 119}], "highest_filled_eV": -9.861, "lowest_empty_eV": 0.706}, "etchant_with_its_waters": {"molecules": "HF + H₃O⁺ + 3 H₂O", "highest_filled_eV": -12.274, "imaginary_modes_counted_as_real_per_cm": ["30i"]}}, "mechanism": "associative: the centre takes a new group, and the bond breaks afterwards", "lowest_path_found": [{"point": "the reactants' complex", "molecules": "SiH₇N₂O₂⁺ + HF + 4 H₂O", "free_energy_at_25_C_kJ_per_mol": {"ωB97M-V": -20.7, "PBE0-D3(BJ)": -28.4, "r²SCAN-D4": -27.7, "LC-ωPBE-D3(BJ)": -23.4, "CCSD(T)": -21.3, "ωB97M-V in C-PCM": -28.1}, "energy_without_thermal_terms_by_ωB97M-V_kJ_per_mol": -86.7, "centre": "Si2", "centre's_charge": 1.9, "centre's_neighbours": [{"atoms": "Si2–N5", "group": "NH₃, which leaves", "length_ang": 1.816, "bond_order": 0.57, "charge": -0.81, "hydrogen_bonds_accepted": 0}, {"atoms": "Si2–N1", "group": "NH₃", "length_ang": 1.815, "bond_order": 0.57, "charge": -0.82, "hydrogen_bonds_accepted": 0, "angle_from_the_leaving_atom": 102}, {"atoms": "Si2–O3", "group": "OH", "length_ang": 1.605, "bond_order": 0.84, "charge": -0.91, "hydrogen_bonds_accepted": 0, "angle_from_the_leaving_atom": 103}, {"atoms": "Si2–O4", "group": "OH", "length_ang": 1.565, "bond_order": 1.01, "charge": -1.0, "hydrogen_bonds_accepted": 0, "angle_from_the_leaving_atom": 111}]}, {"point": "saddle 1", "what": "Between the two ends of its descents, Si2–O7 forms.", "unstable_mode_per_cm": "70i", "that_mode_mostly_changes": ["Si2–O7"], "free_energy_at_25_C_kJ_per_mol": {"ωB97M-V": -11.3, "PBE0-D3(BJ)": -11.5, "r²SCAN-D4": -16.5, "LC-ωPBE-D3(BJ)": -10.6, "CCSD(T)": -8.9, "ωB97M-V in C-PCM": -21.0}, "energy_without_thermal_terms_by_ωB97M-V_kJ_per_mol": -86.1, "centre": "Si2", "centre's_charge": 1.91, "centre's_neighbours": [{"atoms": "Si2–N5", "group": "NH₃, which leaves", "length_ang": 1.846, "bond_order": 0.54, "charge": -0.79, "hydrogen_bonds_accepted": 0}, {"atoms": "Si2–N1", "group": "NH₃", "length_ang": 1.812, "bond_order": 0.58, "charge": -0.82, "hydrogen_bonds_accepted": 0, "angle_from_the_leaving_atom": 98}, {"atoms": "Si2–O3", "group": "OH", "length_ang": 1.596, "bond_order": 0.87, "charge": -0.9, "hydrogen_bonds_accepted": 0, "angle_from_the_leaving_atom": 99}, {"atoms": "Si2–O4", "group": "OH", "length_ang": 1.58, "bond_order": 0.91, "charge": -0.94, "hydrogen_bonds_accepted": 0, "angle_from_the_leaving_atom": 104}, {"atoms": "Si2–O7", "group": "OH₂", "length_ang": 2.718, "bond_order": 0.1, "charge": -0.8, "hydrogen_bonds_accepted": 0, "angle_from_the_leaving_atom": 168}]}, {"point": "intermediate 1", "what": "an adduct", "molecules": "SiH₁₀N₂O₃²⁺ + F⁻ + 3 H₂O", "free_energy_at_25_C_kJ_per_mol": {"ωB97M-V": -37.4, "PBE0-D3(BJ)": -38.9, "r²SCAN-D4": -44.8, "LC-ωPBE-D3(BJ)": -40.8, "CCSD(T)": -35.9, "ωB97M-V in C-PCM": -45.2}, "energy_without_thermal_terms_by_ωB97M-V_kJ_per_mol": -120.0, "centre": "Si2", "centre's_charge": 1.87, "centre's_neighbours": [{"atoms": "Si2–N5", "group": "NH₃, which leaves", "length_ang": 1.943, "bond_order": 0.46, "charge": -0.77, "hydrogen_bonds_accepted": 0}, {"atoms": "Si2–N1", "group": "NH₃", "length_ang": 1.852, "bond_order": 0.54, "charge": -0.8, "hydrogen_bonds_accepted": 0, "angle_from_the_leaving_atom": 90}, {"atoms": "Si2–O3", "group": "OH", "length_ang": 1.64, "bond_order": 0.79, "charge": -0.91, "hydrogen_bonds_accepted": 0, "angle_from_the_leaving_atom": 87}, {"atoms": "Si2–O4", "group": "OH", "length_ang": 1.623, "bond_order": 0.81, "charge": -0.94, "hydrogen_bonds_accepted": 0, "angle_from_the_leaving_atom": 89}, {"atoms": "Si2–O7", "group": "OH₂", "length_ang": 1.848, "bond_order": 0.46, "charge": -0.73, "hydrogen_bonds_accepted": 0, "angle_from_the_leaving_atom": 175}]}, {"point": "saddle 2", "what": "Between the two ends of its descents, H18 moves from O7 to O8 and H21 moves from O8 to F6.", "unstable_mode_per_cm": "452i", "that_mode_mostly_changes": ["O8–H18", "O7–H18"], "free_energy_at_25_C_kJ_per_mol": {"ωB97M-V": -26.9, "PBE0-D3(BJ)": -30.8, "r²SCAN-D4": -37.6, "LC-ωPBE-D3(BJ)": -31.6, "CCSD(T)": -23.2, "ωB97M-V in C-PCM": -31.0}, "energy_without_thermal_terms_by_ωB97M-V_kJ_per_mol": -110.4, "centre": "Si2", "centre's_charge": 1.86, "centre's_neighbours": [{"atoms": "Si2–N5", "group": "NH₃, which leaves", "length_ang": 1.854, "bond_order": 0.54, "charge": -0.8, "hydrogen_bonds_accepted": 0}, {"atoms": "Si2–N1", "group": "NH₃", "length_ang": 1.926, "bond_order": 0.47, "charge": -0.78, "hydrogen_bonds_accepted": 0, "angle_from_the_leaving_atom": 89}, {"atoms": "Si2–O3", "group": "OH", "length_ang": 1.646, "bond_order": 0.78, "charge": -0.89, "hydrogen_bonds_accepted": 0, "angle_from_the_leaving_atom": 120}, {"atoms": "Si2–O4", "group": "OH", "length_ang": 1.632, "bond_order": 0.79, "charge": -0.94, "hydrogen_bonds_accepted": 0, "angle_from_the_leaving_atom": 115}, {"atoms": "Si2–O7", "group": "OH₂", "length_ang": 1.845, "bond_order": 0.47, "charge": -0.76, "hydrogen_bonds_accepted": 0, "angle_from_the_leaving_atom": 86}], "other_changing_bonds": [{"atoms": "F6–H21", "length_ang": 1.453, "bond_order": 0.19}, {"atoms": "O7–H18", "length_ang": 1.156, "bond_order": 0.47}, {"atoms": "O8–H18", "length_ang": 1.271, "bond_order": 0.36}, {"atoms": "O8–H21", "length_ang": 1.03, "bond_order": 0.65}]}, {"point": "intermediate 2", "what": "an adduct", "molecules": "SiH₉N₂O₃⁺ + HF + 3 H₂O", "free_energy_at_25_C_kJ_per_mol": {"ωB97M-V": -89.2, "PBE0-D3(BJ)": -87.9, "r²SCAN-D4": -94.9, "LC-ωPBE-D3(BJ)": -90.7, "CCSD(T)": -92.9, "ωB97M-V in C-PCM": -94.8}, "energy_without_thermal_terms_by_ωB97M-V_kJ_per_mol": -173.0, "centre": "Si2", "centre's_charge": 1.85, "centre's_neighbours": [{"atoms": "Si2–N5", "group": "NH₃, which leaves", "length_ang": 1.958, "bond_order": 0.46, "charge": -0.77, "hydrogen_bonds_accepted": 0}, {"atoms": "Si2–N1", "group": "NH₃", "length_ang": 1.938, "bond_order": 0.46, "charge": -0.76, "hydrogen_bonds_accepted": 0, "angle_from_the_leaving_atom": 179}, {"atoms": "Si2–O3", "group": "OH", "length_ang": 1.655, "bond_order": 0.74, "charge": -0.91, "hydrogen_bonds_accepted": 0, "angle_from_the_leaving_atom": 92}, {"atoms": "Si2–O4", "group": "OH", "length_ang": 1.668, "bond_order": 0.7, "charge": -0.88, "hydrogen_bonds_accepted": 1, "angle_from_the_leaving_atom": 92}, {"atoms": "Si2–O7", "group": "OH", "length_ang": 1.656, "bond_order": 0.72, "charge": -0.9, "hydrogen_bonds_accepted": 1, "angle_from_the_leaving_atom": 87}]}, {"point": "saddle 3", "what": "Between the two ends of its descents, Si2–F6 forms, H24 moves from O9 to O7, H25 moves from F6 to O10 and H26 moves from O10 to O9.", "unstable_mode_per_cm": "188i", "that_mode_mostly_changes": ["Si2–F6", "F6–H25", "O10–H25"], "free_energy_at_25_C_kJ_per_mol": {"ωB97M-V": -47.0, "PBE0-D3(BJ)": -39.5, "r²SCAN-D4": -49.3, "LC-ωPBE-D3(BJ)": -45.3, "CCSD(T)": -45.0, "ωB97M-V in C-PCM": -52.4}, "energy_without_thermal_terms_by_ωB97M-V_kJ_per_mol": -120.9, "centre": "Si2", "centre's_charge": 1.84, "centre's_neighbours": [{"atoms": "Si2–N5", "group": "NH₃, which leaves", "length_ang": 1.942, "bond_order": 0.46, "charge": -0.76, "hydrogen_bonds_accepted": 0}, {"atoms": "Si2–N1", "group": "NH₃", "length_ang": 1.939, "bond_order": 0.46, "charge": -0.75, "hydrogen_bonds_accepted": 0, "angle_from_the_leaving_atom": 164}, {"atoms": "Si2–O3", "group": "OH", "length_ang": 1.7, "bond_order": 0.66, "charge": -0.94, "hydrogen_bonds_accepted": 0, "angle_from_the_leaving_atom": 89}, {"atoms": "Si2–O4", "group": "OH", "length_ang": 1.676, "bond_order": 0.67, "charge": -0.94, "hydrogen_bonds_accepted": 0, "angle_from_the_leaving_atom": 98}, {"atoms": "Si2–F6", "group": "F", "length_ang": 2.315, "bond_order": 0.17, "charge": -0.59, "hydrogen_bonds_accepted": 1, "angle_from_the_leaving_atom": 81}, {"atoms": "Si2–O7", "group": "OH", "length_ang": 1.693, "bond_order": 0.66, "charge": -0.89, "hydrogen_bonds_accepted": 1, "angle_from_the_leaving_atom": 90}], "other_changing_bonds": [{"atoms": "F6–H25", "length_ang": 1.158, "bond_order": 0.39}, {"atoms": "O10–H25", "length_ang": 1.19, "bond_order": 0.44}, {"atoms": "O10–H26", "length_ang": 1.02, "bond_order": 0.67}]}, {"point": "intermediate 3", "what": "an adduct", "molecules": "SiH₁₀N₂O₃F⁺ + 3 H₂O", "free_energy_at_25_C_kJ_per_mol": {"ωB97M-V": -102.7, "PBE0-D3(BJ)": -94.1, "r²SCAN-D4": -103.0, "LC-ωPBE-D3(BJ)": -101.5, "CCSD(T)": -106.4, "ωB97M-V in C-PCM": -115.1}, "energy_without_thermal_terms_by_ωB97M-V_kJ_per_mol": -189.0, "centre": "Si2", "centre's_charge": 1.86, "centre's_neighbours": [{"atoms": "Si2–N5", "group": "NH₃, which leaves", "length_ang": 1.947, "bond_order": 0.45, "charge": -0.76, "hydrogen_bonds_accepted": 0}, {"atoms": "Si2–N1", "group": "NH₃", "length_ang": 1.948, "bond_order": 0.45, "charge": -0.76, "hydrogen_bonds_accepted": 0, "angle_from_the_leaving_atom": 179}, {"atoms": "Si2–O3", "group": "OH", "length_ang": 1.732, "bond_order": 0.6, "charge": -0.9, "hydrogen_bonds_accepted": 1, "angle_from_the_leaving_atom": 90}, {"atoms": "Si2–O4", "group": "OH", "length_ang": 1.731, "bond_order": 0.6, "charge": -0.91, "hydrogen_bonds_accepted": 1, "angle_from_the_leaving_atom": 90}, {"atoms": "Si2–F6", "group": "F", "length_ang": 1.692, "bond_order": 0.52, "charge": -0.64, "hydrogen_bonds_accepted": 0, "angle_from_the_leaving_atom": 89}, {"atoms": "Si2–O7", "group": "OH₂", "length_ang": 1.837, "bond_order": 0.45, "charge": -0.72, "hydrogen_bonds_accepted": 0, "angle_from_the_leaving_atom": 90}]}, {"point": "saddle 4", "what": "Between the two ends of its descents, Si2–O8 breaks.", "unstable_mode_per_cm": "79i", "that_mode_mostly_changes": ["Si2–O8"], "free_energy_at_25_C_kJ_per_mol": {"ωB97M-V": -92.7, "PBE0-D3(BJ)": -80.0, "r²SCAN-D4": -89.6, "LC-ωPBE-D3(BJ)": -84.9, "CCSD(T)": -98.8, "ωB97M-V in C-PCM": -104.6}, "energy_without_thermal_terms_by_ωB97M-V_kJ_per_mol": -169.3, "centre": "Si2", "centre's_charge": 1.91, "centre's_neighbours": [{"atoms": "Si2–N5", "group": "NH₃, which leaves", "length_ang": 1.927, "bond_order": 0.47, "charge": -0.76, "hydrogen_bonds_accepted": 0}, {"atoms": "Si2–N1", "group": "NH₃", "length_ang": 1.923, "bond_order": 0.47, "charge": -0.76, "hydrogen_bonds_accepted": 0, "angle_from_the_leaving_atom": 164}, {"atoms": "Si2–O3", "group": "OH", "length_ang": 1.653, "bond_order": 0.71, "charge": -0.93, "hydrogen_bonds_accepted": 0, "angle_from_the_leaving_atom": 98}, {"atoms": "Si2–O4", "group": "OH", "length_ang": 1.653, "bond_order": 0.73, "charge": -0.9, "hydrogen_bonds_accepted": 1, "angle_from_the_leaving_atom": 92}, {"atoms": "Si2–F6", "group": "F", "length_ang": 1.653, "bond_order": 0.56, "charge": -0.61, "hydrogen_bonds_accepted": 0, "angle_from_the_leaving_atom": 86}, {"atoms": "Si2–O8", "group": "OH₂", "length_ang": 2.847, "bond_order": 0.07, "charge": -0.8, "hydrogen_bonds_accepted": 0, "angle_from_the_leaving_atom": 79}]}, {"point": "intermediate 4", "what": "an adduct", "molecules": "SiH₈N₂O₂F⁺ + 4 H₂O", "free_energy_at_25_C_kJ_per_mol": {"ωB97M-V": -116.5, "PBE0-D3(BJ)": -110.0, "r²SCAN-D4": -117.6, "LC-ωPBE-D3(BJ)": -112.1, "CCSD(T)": -124.3, "ωB97M-V in C-PCM": -123.3}, "energy_without_thermal_terms_by_ωB97M-V_kJ_per_mol": -204.5, "centre": "Si2", "centre's_charge": 1.9, "centre's_neighbours": [{"atoms": "Si2–N5", "group": "NH₃, which leaves", "length_ang": 1.955, "bond_order": 0.46, "charge": -0.76, "hydrogen_bonds_accepted": 0}, {"atoms": "Si2–N1", "group": "NH₃", "length_ang": 1.926, "bond_order": 0.47, "charge": -0.76, "hydrogen_bonds_accepted": 0, "angle_from_the_leaving_atom": 174}, {"atoms": "Si2–O3", "group": "OH", "length_ang": 1.645, "bond_order": 0.74, "charge": -0.92, "hydrogen_bonds_accepted": 1, "angle_from_the_leaving_atom": 93}, {"atoms": "Si2–O4", "group": "OH", "length_ang": 1.635, "bond_order": 0.77, "charge": -0.94, "hydrogen_bonds_accepted": 0, "angle_from_the_leaving_atom": 94}, {"atoms": "Si2–F6", "group": "F", "length_ang": 1.637, "bond_order": 0.58, "charge": -0.6, "hydrogen_bonds_accepted": 0, "angle_from_the_leaving_atom": 86}]}, {"point": "saddle 5", "what": "Between the two ends of its descents, Si2–N5 breaks and H14 moves from O4 to N5.", "unstable_mode_per_cm": "147i", "that_mode_mostly_changes": ["N5–H14", "Si2–N5"], "free_energy_at_25_C_kJ_per_mol": {"ωB97M-V": -68.3, "PBE0-D3(BJ)": -61.7, "r²SCAN-D4": -67.1, "LC-ωPBE-D3(BJ)": -59.0, "CCSD(T)": -75.1, "ωB97M-V in C-PCM": -76.2}, "energy_without_thermal_terms_by_ωB97M-V_kJ_per_mol": -138.0, "centre": "Si2", "centre's_charge": 1.99, "centre's_neighbours": [{"atoms": "Si2–N5", "group": "NH₃, which leaves", "length_ang": 2.934, "bond_order": 0.08, "charge": -0.86, "hydrogen_bonds_accepted": 0}, {"atoms": "Si2–N1", "group": "NH₃", "length_ang": 1.805, "bond_order": 0.58, "charge": -0.83, "hydrogen_bonds_accepted": 0, "angle_from_the_leaving_atom": 77}, {"atoms": "Si2–O3", "group": "OH", "length_ang": 1.595, "bond_order": 0.85, "charge": -0.93, "hydrogen_bonds_accepted": 0, "angle_from_the_leaving_atom": 81}, {"atoms": "Si2–O4", "group": "OH", "length_ang": 1.619, "bond_order": 0.79, "charge": -0.9, "hydrogen_bonds_accepted": 0, "angle_from_the_leaving_atom": 73}, {"atoms": "Si2–F6", "group": "F", "length_ang": 1.609, "bond_order": 0.62, "charge": -0.59, "hydrogen_bonds_accepted": 0, "angle_from_the_leaving_atom": 173}], "other_changing_bonds": [{"atoms": "N5–H14", "length_ang": 2.19, "bond_order": 0}]}, {"point": "the products' complex", "molecules": "SiH₆NO₃F + NH₄⁺ + 3 H₂O", "free_energy_at_25_C_kJ_per_mol": {"ωB97M-V": -155.6, "PBE0-D3(BJ)": -147.0, "r²SCAN-D4": -155.6, "LC-ωPBE-D3(BJ)": -151.2, "CCSD(T)": -161.1, "ωB97M-V in C-PCM": -167.8}, "energy_without_thermal_terms_by_ωB97M-V_kJ_per_mol": -239.3, "centre": "Si2", "centre's_charge": 1.9, "centre's_neighbours": [{"atoms": "Si2–N5", "group": "NH₄, which leaves", "length_ang": 3.802, "bond_order": 0, "charge": -0.61, "hydrogen_bonds_accepted": 0}, {"atoms": "Si2–N1", "group": "NH₃", "length_ang": 1.95, "bond_order": 0.43, "charge": -0.77, "hydrogen_bonds_accepted": 0}, {"atoms": "Si2–O3", "group": "OH", "length_ang": 1.663, "bond_order": 0.7, "charge": -0.92, "hydrogen_bonds_accepted": 1}, {"atoms": "Si2–O4", "group": "OH", "length_ang": 1.665, "bond_order": 0.72, "charge": -0.92, "hydrogen_bonds_accepted": 0}, {"atoms": "Si2–F6", "group": "F", "length_ang": 1.731, "bond_order": 0.49, "charge": -0.61, "hydrogen_bonds_accepted": 1}, {"atoms": "Si2–O7", "group": "OH", "length_ang": 1.668, "bond_order": 0.71, "charge": -0.92, "hydrogen_bonds_accepted": 0}]}], "barrier": {"at_25_C_kJ_per_mol": {"ωB97M-V": 48.2, "PBE0-D3(BJ)": 48.4, "r²SCAN-D4": 50.5, "LC-ωPBE-D3(BJ)": 53.2, "CCSD(T)": 49.2, "ωB97M-V in C-PCM": 47.2}, "range_over_the_methods_kJ_per_mol": 6.0, "that_range_as_percent_of_ωB97M-V's_barrier": 12, "by_ωB97M-V_it_runs": "from intermediate 4 to saddle 5", "its_parts_by_ωB97M-V_kJ_per_mol": {"energy_in_a_vacuum": 106.2, "the_continuum": -39.7, "zero_point_energy": -15.2, "thermal_enthalpy": 2.5, "minus_T_times_entropy": -5.5}, "the_same_rise_by_the_structures'_B3LYP-D4_kJ_per_mol": 39.8}, "rates": [{"celsius": 25, "barrier_by_ωB97M-V_kJ_per_mol": 48.2, "log10_of_the_rate_per_second_with_1_mol_per_L_of_etchant_with_its_parts_together": {"ωB97M-V": 4.3, "PBE0-D3(BJ)": 4.3, "r²SCAN-D4": 3.9, "LC-ωPBE-D3(BJ)": 3.5, "CCSD(T)": 4.2, "ωB97M-V in C-PCM": 4.5}}, {"celsius": 80, "barrier_by_ωB97M-V_kJ_per_mol": 47.3, "log10_of_the_rate_per_second_with_1_mol_per_L_of_etchant_with_its_parts_together": {"ωB97M-V": 5.9, "PBE0-D3(BJ)": 5.8, "r²SCAN-D4": 5.5, "LC-ωPBE-D3(BJ)": 5.1, "CCSD(T)": 5.7, "ωB97M-V in C-PCM": 6.0}}], "another_path": {"mechanism": "associative: the centre takes a new group, and the bond breaks afterwards", "points": ["the reactants' complex", {"point": "saddle 6", "what": "Between the two ends of its descents, Si2–O7 forms and H22 moves from O7 to F6.", "unstable_mode_per_cm": "61i", "that_mode_mostly_changes": ["Si2–O7"], "free_energy_at_25_C_kJ_per_mol": {"ωB97M-V": -10.9, "PBE0-D3(BJ)": -7.7, "r²SCAN-D4": -14.2, "LC-ωPBE-D3(BJ)": -8.5, "CCSD(T)": -7.4, "ωB97M-V in C-PCM": -21.7}, "energy_without_thermal_terms_by_ωB97M-V_kJ_per_mol": -90.7, "centre": "Si2", "centre's_charge": 1.89, "centre's_neighbours": [{"atoms": "Si2–N5", "group": "NH₃, which leaves", "length_ang": 1.83, "bond_order": 0.57, "charge": -0.8, "hydrogen_bonds_accepted": 0}, {"atoms": "Si2–N1", "group": "NH₃", "length_ang": 1.825, "bond_order": 0.57, "charge": -0.8, "hydrogen_bonds_accepted": 0, "angle_from_the_leaving_atom": 98}, {"atoms": "Si2–O3", "group": "OH", "length_ang": 1.599, "bond_order": 0.86, "charge": -0.9, "hydrogen_bonds_accepted": 0, "angle_from_the_leaving_atom": 102}, {"atoms": "Si2–O4", "group": "OH", "length_ang": 1.59, "bond_order": 0.9, "charge": -0.94, "hydrogen_bonds_accepted": 0, "angle_from_the_leaving_atom": 101}, {"atoms": "Si2–O7", "group": "OH₂", "length_ang": 2.618, "bond_order": 0.12, "charge": -0.79, "hydrogen_bonds_accepted": 0, "angle_from_the_leaving_atom": 170}]}, "intermediate 2", "saddle 3", "intermediate 3", "saddle 4", "intermediate 4", "saddle 5", "the products' complex"], "barrier_at_25_C_kJ_per_mol": {"ωB97M-V": 48.2, "PBE0-D3(BJ)": 48.4, "r²SCAN-D4": 50.5, "LC-ωPBE-D3(BJ)": 53.2, "CCSD(T)": 49.2, "ωB97M-V in C-PCM": 47.2}}, "net_reaction": {"about": "That bond's reaction with the neutral reagent, between separate molecules in the continuum with no explicit water, each at 1 mol/L but for water, which is pure. Against eight measured equilibria, ωB97M-V's net reactions are 28 kJ/mol (109%) too favourable for the four in which HF replaces a borate's OH, and 6 (47%) off on average for the rest. Against the NBS tables (Wagman et al., J. Phys. Chem. Ref. Data 11, Suppl. 2, 1982), ωB97M-V in SMD hydrates a lone HF 14 kJ/mol (43%) too weakly, and a water 4 kJ/mol (16%) too strongly, which by itself makes the side with HF too high.", "smiles": "F + N[Si](N)(O)O >> N + N[Si](O)(O)F", "free_energy_at_25_C_kJ_per_mol": {"ωB97M-V": -86.0, "PBE0-D3(BJ)": -82.2, "r²SCAN-D4": -90.5, "LC-ωPBE-D3(BJ)": -82.2, "CCSD(T)": -85.8, "ωB97M-V in C-PCM": -88.7}, "energy_without_thermal_terms_by_ωB97M-V_kJ_per_mol": -83.3}, "other_saddles_or_held_points": {"about": "These are the structures' own B3LYP-D4 energies, with no thermal terms, above the reactants' complex. None is on the paths above.", "list": [{"between": ["intermediate 3", "an adduct"], "is_a_saddle": true, "energy_kJ_per_mol": -48.2, "changing_bonds_ang": ["O–H 1.24", "O–H 1.18"]}, {"between": ["intermediate 2", "an adduct"], "is_a_saddle": true, "energy_kJ_per_mol": -2.1, "changing_bonds_ang": ["Si–F 2.38", "F–H 1.17", "O–H 1.18"]}, {"between": ["the reactants' complex", "intermediate 4"], "is_a_saddle": true, "energy_kJ_per_mol": 11.1, "changing_bonds_ang": ["Si–F 2.61"]}]}, "starts_in_the_search": 8376, "series": ["Si–NH₂, with NH₂ or OH on the centre, in which what changes is the number of OH groups on the centre", "Si(NH₂)(OH)₂–NH₂ with each etchant"], "structures_ang": {"the separate cluster": ["N -1.105 -0.636 -1.033", "Si 0.102 0.155 -0.137", "N -0.211 -0.137 1.510", "O 1.692 -0.255 -0.388", "O 0.032 1.710 -0.703", "H -1.386 -1.586 -0.805", "H -1.252 -0.430 -2.019", "H -1.145 -0.020 1.897", "H 0.505 0.013 2.217", "H 1.991 -1.107 -0.038", "H 0.778 2.294 -0.502"], "the reactants' complex": ["N -0.379 0.580 -0.777", "Si -0.254 0.046 0.953", "O -0.305 1.352 1.886", "O 0.902 -0.998 1.100", "N -1.872 -0.730 1.231", "F 1.756 -2.523 -0.462", "O 1.783 2.329 -1.021", "O 1.668 3.127 1.671", "O -0.102 -1.864 -2.231", "O -2.370 -2.488 -0.830", "H -0.316 -0.223 -1.445", "H 0.429 1.227 -0.988", "H 0.430 2.028 1.873", "H 1.349 -1.789 0.299", "H -1.903 -1.224 2.135", "H -2.097 -1.452 0.482", "H -1.238 1.102 -0.999", "H 1.419 4.052 1.833", "H 1.872 2.671 -0.104", "H -2.653 -0.059 1.243", "H 2.443 2.970 2.235", "H 2.625 1.888 -1.210", "H 0.669 -2.215 -1.721", "H 0.093 -2.004 -3.170", "H -1.583 -2.379 -1.417", "H -2.366 -3.422 -0.567"], "saddle 1": ["N -1.321 0.171 -0.949", "Si -0.907 -0.087 0.796", "O -1.006 1.232 1.689", "O 0.203 -1.189 1.020", "N -2.468 -0.915 1.327", "F 1.444 -2.376 -0.679", "O 1.083 1.338 -0.387", "O 1.001 2.951 1.926", "O -0.561 -2.086 -2.343", "O 3.105 -0.390 -1.088", "H -1.110 -0.690 -1.540", "H -0.716 0.922 -1.313", "H -0.266 1.896 1.796", "H 0.757 -1.709 0.288", "H -2.404 -1.223 2.309", "H -2.679 -1.762 0.779", "H -2.299 0.439 -1.122", "H 0.771 3.894 1.904", "H 1.375 1.964 0.300", "H -3.301 -0.311 1.272", "H 1.548 2.837 2.721", "H 1.867 0.783 -0.622", "H 0.262 -2.274 -1.816", "H -0.255 -1.882 -3.240", "H 3.338 -0.334 -2.027", "H 2.537 -1.200 -1.004"], "intermediate 1": ["N -1.425 0.199 -0.963", "Si -0.718 -0.031 0.734", "O -0.980 1.141 1.851", "O 0.004 -1.469 0.943", "N -2.397 -0.814 1.319", "F 1.603 -2.515 -0.725", "O 0.788 0.834 0.103", "O 1.137 2.955 1.634", "O -0.196 -1.788 -2.488", "O 2.808 -0.299 -0.899", "H -0.983 -0.511 -1.614", "H -1.198 1.122 -1.351", "H -0.330 1.868 1.949", "H 0.706 -1.850 0.326", "H -2.307 -1.142 2.287", "H -2.671 -1.635 0.767", "H -2.441 0.082 -1.050", "H 1.048 3.855 1.281", "H 1.071 1.670 0.568", "H -3.191 -0.163 1.311", "H 1.888 2.982 2.249", "H 1.623 0.379 -0.327", "H 0.527 -2.123 -1.890", "H 0.257 -1.459 -3.279", "H 2.931 -0.052 -1.829", "H 2.445 -1.239 -0.905"], "saddle 2": ["N -1.732 -0.258 1.447", "Si -0.102 0.705 1.091", "O -0.482 1.680 2.361", "O 0.737 -0.691 1.196", "N -0.742 1.099 -0.604", "F 2.330 -1.291 -0.742", "O 1.346 1.754 0.634", "O 2.798 1.089 -1.189", "O 0.017 -1.142 -2.073", "O -1.916 -2.456 -0.507", "H -1.885 -1.034 0.776", "H -2.577 0.324 1.452", "H 0.074 2.453 2.539", "H 1.454 -0.904 0.530", "H -0.340 1.959 -0.996", "H -1.762 1.199 -0.668", "H -1.682 -0.691 2.375", "H 2.026 1.489 -0.262", "H 1.951 1.957 1.367", "H -0.477 0.308 -1.263", "H 2.685 0.069 -1.106", "H 2.439 1.346 -2.054", "H 0.892 -1.302 -1.640", "H -0.613 -1.735 -1.609", "H -2.769 -2.617 -0.941", "H -1.673 -3.310 -0.115"], "intermediate 2": ["N -1.168 1.345 -1.201", "Si 0.578 1.212 -0.370", "O 0.828 2.783 -0.830", "O 0.906 -0.030 -1.433", "N 2.350 1.083 0.450", "F -2.602 0.038 1.190", "O -0.052 0.854 1.118", "O -0.996 -2.055 -1.779", "O 0.552 -1.727 2.055", "O -1.797 -2.141 0.772", "H -1.724 0.487 -1.133", "H -1.736 2.095 -0.793", "H 1.659 3.228 -0.610", "H 1.785 -0.437 -1.445", "H 2.463 1.759 1.214", "H 3.125 1.250 -0.203", "H -1.082 1.560 -2.200", "H -1.021 0.692 1.199", "H -0.593 -2.873 -2.109", "H 2.516 0.160 0.868", "H -0.265 -1.398 -1.744", "H -1.522 -2.169 -0.190", "H 0.551 -1.817 3.020", "H 0.459 -0.764 1.883", "H -2.269 -0.990 0.989", "H -0.943 -2.145 1.283"], "saddle 3": ["N -2.119 0.011 0.362", "Si -0.710 0.322 -0.934", "O -1.554 -0.639 -2.053", "O -1.216 1.828 -1.468", "N 0.879 0.171 -2.041", "F -0.033 -1.810 -0.335", "O 0.239 0.784 0.390", "O 2.688 1.857 -0.340", "O 0.225 -0.050 2.926", "O 0.177 -2.424 1.920", "H -3.040 0.060 -0.082", "H -2.108 0.696 1.124", "H -1.432 -1.592 -1.940", "H -1.786 1.815 -2.251", "H 1.276 -0.771 -1.967", "H 0.652 0.319 -3.028", "H -2.054 -0.915 0.798", "H 1.126 1.162 0.204", "H 1.020 -2.877 2.088", "H -0.598 0.213 3.366", "H 3.490 1.499 0.073", "H 2.759 2.819 -0.239", "H 1.628 0.829 -1.789", "H 0.191 0.363 2.019", "H 0.097 -2.129 0.771", "H 0.202 -1.540 2.429"], "intermediate 3": ["N 1.536 0.764 -0.566", "Si -0.392 0.581 -0.784", "O -0.154 -1.050 -1.317", "O -0.645 2.130 -0.055", "N -2.313 0.380 -1.034", "F -0.273 1.223 -2.345", "O -0.542 -0.105 0.914", "O 0.662 -2.214 1.765", "O 1.871 -2.696 -0.596", "O -0.700 1.927 2.609", "H 1.913 0.160 0.171", "H 1.808 1.722 -0.330", "H -0.227 -1.142 -2.277", "H -0.701 2.860 -0.685", "H -2.756 -0.060 -0.222", "H -2.543 -0.205 -1.843", "H 2.033 0.513 -1.426", "H -0.062 -0.955 1.224", "H -0.570 0.547 1.673", "H -2.780 1.281 -1.171", "H 1.211 -2.511 0.993", "H 1.295 -1.976 2.461", "H 1.717 -3.574 -0.974", "H 1.145 -2.121 -0.954", "H -0.663 2.361 1.723", "H 0.133 2.162 3.047"], "saddle 4": ["N 0.562 -2.365 0.673", "Si 0.831 -1.165 -0.806", "O 0.646 -2.266 -2.026", "O -0.662 -0.535 -0.477", "N 1.309 0.352 -1.893", "F 2.429 -1.202 -0.383", "O -2.013 -0.275 1.916", "O 1.301 0.826 1.174", "O -1.316 1.989 -1.144", "O -1.080 2.267 1.573", "H 0.668 -1.883 1.573", "H 1.232 -3.141 0.674", "H 1.427 -2.757 -2.320", "H -0.920 0.359 -0.824", "H 1.507 1.168 -1.303", "H 2.154 0.172 -2.445", "H -0.377 -2.775 0.670", "H -1.318 2.951 2.217", "H -1.584 -0.490 1.054", "H -2.954 -0.465 1.786", "H 2.116 1.332 1.302", "H 0.571 1.454 1.364", "H -2.227 2.104 -1.453", "H -1.324 2.272 -0.199", "H -1.553 1.442 1.847", "H 0.576 0.633 -2.553"], "intermediate 4": ["N -2.436 -1.317 1.184", "Si -0.623 -1.376 0.536", "O -0.247 -0.136 1.550", "O -1.166 -1.135 -0.988", "N 1.231 -1.619 -0.034", "F -0.542 -2.911 1.102", "O 0.553 -0.088 -2.776", "O -1.065 2.344 0.375", "O 1.233 1.954 -1.056", "O 2.183 0.990 1.365", "H -2.878 -0.410 1.002", "H -3.032 -2.025 0.741", "H -0.953 1.511 0.880", "H 0.368 2.196 -0.636", "H 1.636 -0.795 -0.490", "H 1.319 -2.392 -0.702", "H 1.849 -1.847 0.752", "H 0.109 0.255 -3.566", "H 0.826 0.710 -2.260", "H -0.543 -0.822 -1.697", "H -1.897 2.233 -0.110", "H 2.002 1.433 0.502", "H 1.581 2.776 -1.435", "H -2.495 -1.474 2.195", "H 2.309 1.710 2.001", "H 0.678 0.236 1.565"], "saddle 5": ["N -0.763 -1.437 -0.270", "Si -2.234 -0.467 -0.658", "O -1.972 0.563 -1.847", "O -3.020 -0.007 0.681", "N -0.522 1.454 0.752", "F -3.219 -1.593 -1.252", "O 0.346 1.631 -2.370", "O 2.502 -0.091 1.439", "O 0.212 -1.422 2.343", "O 1.715 -0.417 -1.184", "H -0.521 -1.441 0.758", "H -0.868 -2.421 -0.550", "H -1.086 1.012 -2.041", "H -2.519 0.664 1.178", "H 0.385 1.265 0.322", "H -0.781 2.399 0.461", "H 0.957 0.944 -2.008", "H -0.353 1.495 1.759", "H 2.111 -0.290 -0.288", "H 0.511 1.649 -3.325", "H 0.109 -1.087 -0.739", "H 3.344 -0.490 1.710", "H 1.034 -0.921 2.138", "H -0.276 -0.863 2.966", "H 2.337 -0.969 -1.680", "H 2.569 0.841 1.704"], "the products' complex": ["N -1.290 1.883 1.861", "Si -1.532 0.647 0.372", "O -0.174 1.321 -0.313", "O -3.021 1.358 0.147", "N 2.223 0.466 0.941", "F -1.786 -0.464 -0.932", "O -1.321 -0.580 1.482", "O 0.950 0.434 -2.628", "O 0.212 -2.102 -1.773", "O 1.947 -2.253 0.359", "H -1.337 2.860 1.558", "H -2.007 1.762 2.582", "H 0.118 1.002 -1.204", "H -3.540 0.989 -0.582", "H 2.247 0.655 1.949", "H 1.382 0.915 0.517", "H -0.384 1.761 2.324", "H -1.380 -1.475 1.117", "H 1.525 -2.751 1.076", "H 1.302 -2.279 -0.388", "H 0.781 -0.530 -2.526", "H 0.513 0.679 -3.457", "H 3.074 0.843 0.510", "H -0.042 -2.885 -2.286", "H -0.625 -1.684 -1.481", "H 2.165 -0.571 0.773"], "saddle 6": ["N -0.875 0.468 -1.021", "Si -0.385 0.235 0.721", "O -0.460 1.586 1.574", "O 0.714 -0.898 0.918", "N -1.887 -0.649 1.279", "F 2.439 -1.108 -0.780", "O 1.605 1.420 -0.499", "O 1.730 3.076 1.802", "O 0.316 -1.809 -2.154", "O -1.757 -2.821 -0.520", "H -1.890 0.542 -1.175", "H -0.526 -0.338 -1.604", "H 0.328 2.193 1.677", "H 1.506 -1.024 0.249", "H -2.755 -0.100 1.232", "H -1.797 -0.972 2.253", "H -0.438 1.315 -1.407", "H 1.637 4.038 1.713", "H 2.043 1.954 0.188", "H -2.009 -1.507 0.683", "H 2.211 2.941 2.634", "H 2.175 0.636 -0.670", "H 1.215 -1.632 -1.763", "H 0.446 -1.938 -3.105", "H -1.044 -2.610 -1.163", "H -2.541 -3.000 -1.062"]}, "run_times": ["search by a learned potential (OrbMol-v2) plus a model of solvation (26 atoms): 776 s on 32 vCPUs (AMD EPYC).", "convergence of saddles, with the descents to their ends, by B3LYP-D4 in C-PCM water, in PySCF, 9 runs (26 atoms): 300 to 691 s each on 8 vCPUs (AMD EPYC, Intel Xeon).", "relaxation of the lowest candidates by B3LYP-D4 in C-PCM water, in PySCF, 8 runs (26 atoms): 40 to 473 s each on 8 vCPUs (AMD EPYC, Intel Xeon).", "vibrations by B3LYP-D4 in C-PCM water, in PySCF, 12 runs (26 atoms): 554 to 725 s each on 16 vCPUs (AMD EPYC, Intel Xeon).", "search by a learned potential (OrbMol-v2) plus a model of solvation, 2 runs (11 to 15 atoms): 59 to 392 s each on 16 vCPUs (AMD EPYC, Intel Xeon).", "relaxation of the lowest candidates by B3LYP-D4 in C-PCM water, in PySCF, 5 runs (2 to 15 atoms): 12 to 165 s each on 4 vCPUs (AMD EPYC, Intel Xeon).", "vibrations by B3LYP-D4 in C-PCM water, in PySCF, 5 runs (2 to 15 atoms): 7 to 311 s each on 4 vCPUs (AMD EPYC).", "search by a learned potential (OrbMol-v2) plus a model of solvation, 3 runs (2 to 9 atoms): 11 to 216 s each on 4 vCPUs (AMD EPYC).", "def2-TZVPD single points in PySCF, in four functionals in SMD water, and in ωB97M-V also in C-PCM and a vacuum, 17 runs (2 to 26 atoms): 11 to 875 s each on 4 vCPUs (AMD EPYC, Intel Xeon)."]}